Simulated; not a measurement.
{"material": "amorphous La₅₈Ba₄₂ oxide", "nominal_atomic_percent": {"Ba": 18.34, "La": 25.33, "O": 56.33}, "how_its_cells_were_made": "The learned potential PET-MAD-S 1.6 cooled 6 melts of about 103 atoms (starting temperature 3900 to 4500 K) at 86 to 270 K/ps, with its pressure corrected to DFT's, to 45% of their starting temperature, and then to 300 K in a few ps. VASP, in r²SCAN+rVV10 without spin, then relaxed each glass's atoms and volume at 0 K. Springs kept the hot anions from pairing. So fast a quench leaves more disorder than a real glass has, and the composition may really crystallise or unmix.", "cell": "Number 3 of 6. One cell's values scatter about the glass's.", "atoms_in_the_cell": {"Ba": 18, "La": 26, "O": 57}, "structure": {"method": "A learned potential's quench, last relaxed in r²SCAN+rVV10 by our DFT code.", "cubic_cell_side_angstrom": 12.632, "positions_angstrom": {"Ba": [[12.2, 5.67, 0.2], [12.02, 3.42, 9.78], [7.24, 11.13, 4.54], [8.15, 10.15, 9.7], [6.19, 2.01, 1.84], [11.67, 1.77, 6.59], [3.44, 12.07, 2.56], [5.8, 0.04, 11.19], [0.52, 7.87, 3.02], [0.98, 10.47, 0.55], [0.28, 2.44, 1.82], [4.37, 5.46, 1.14], [2.74, 5.17, 4.72], [3.32, 2.36, 7.73], [3.4, 10.08, 10.64], [2.44, 1.81, 11.31], [5.03, 11.48, 7.49], [3.46, 7.91, 7.57]], "La": [[11.65, 6.64, 6.84], [8.28, 6.21, 0.68], [2.58, 5.41, 10.05], [10.21, 8.98, 0.1], [5.94, 9.75, 0.98], [0.01, 8.51, 9.83], [9.48, 2.8, 12.45], [7.36, 7.97, 6.58], [11.19, 12.16, 10.59], [10.68, 10.63, 7.18], [9.41, 5.93, 9.77], [1.41, 12.13, 8.54], [9.79, 8.76, 3.59], [6.11, 7.41, 10.85], [5.63, 5.07, 8.13], [1.1, 9.84, 5.81], [6.13, 2.27, 5.49], [9.35, 1.82, 3.79], [4.08, 8.75, 4.17], [8.82, 11.88, 1.32], [10.95, 5.05, 3.55], [8.88, 4.33, 6.56], [8.32, 1.55, 8.67], [5.9, 3.6, 11.21], [11.99, 11.83, 3.57], [6.64, 5.61, 3.84]], "O": [[3.32, 5.17, 7.53], [5.91, 9.79, 11.11], [4.44, 5.83, 11.27], [7.04, 12.29, 8.96], [2.09, 7.63, 5.26], [3.49, 0.03, 9.47], [0.73, 11.1, 10.58], [0.13, 11.97, 6.46], [6.14, 7.29, 0.68], [8.54, 7.67, 11.36], [11.3, 7.13, 4.55], [12.42, 8.79, 7.47], [9.64, 12.01, 3.56], [8.35, 9.56, 1.7], [6.56, 2.99, 7.76], [6.7, 5.54, 6.12], [5.24, 10.37, 3.12], [6.59, 12.02, 0.92], [2.31, 7.81, 9.89], [10.78, 3.68, 1.66], [8.91, 2.0, 6.22], [11.89, 6.26, 9.3], [9.87, 5.07, 11.87], [7.09, 0.93, 4.01], [3.6, 10.57, 0.47], [4.56, 0.8, 6.05], [7.77, 7.68, 4.3], [7.63, 2.01, 11.0], [0.9, 12.62, 1.85], [5.15, 3.72, 3.89], [9.66, 3.72, 8.77], [10.44, 0.17, 8.52], [4.0, 3.44, 9.84], [11.2, 4.47, 5.91], [1.99, 10.14, 3.59], [11.35, 10.04, 1.93], [12.33, 8.22, 12.21], [4.41, 6.61, 3.44], [5.34, 9.21, 6.01], [2.61, 10.4, 7.57], [11.71, 1.55, 3.96], [7.09, 5.34, 10.05], [9.38, 6.63, 7.42], [5.89, 7.47, 8.47], [10.22, 7.03, 1.85], [0.98, 1.83, 8.56], [11.46, 9.94, 4.93], [8.71, 1.55, 1.55], [10.77, 9.97, 9.49], [0.68, 5.25, 2.8], [6.85, 4.38, 0.77], [11.34, 1.68, 11.62], [1.29, 4.2, 11.5], [8.62, 4.25, 4.11], [9.58, 11.15, 11.86], [4.52, 2.17, 12.55], [8.53, 9.99, 6.71]]}}, "density": {"method": "The volume that VASP's r²SCAN+rVV10 gave after the learned potential's quench.", "known_error": "It was 4% from the measured density (root mean square) in 45 oxide glasses and dense films.", "g_per_cm3": 5.76}, "thermal_conductivity": {"method": "Calculated by the harmonic theory of Allen and Feldman, in r²SCAN+rVV10 without spin, by our plane-wave PAW DFT code. That relaxed the cell's atoms again at its volume, to 0.003 eV/Å, and found its force constants by perturbation theory, at 500 eV and Γ. They were interpolated to 4×4×4 wavevectors, with the long-ranged forces of the Born charges. A mode's diffusivity sums its couplings to the others by the heat flux, and we gave that sum's delta function a Gaussian's standard deviation of 0.68 meV, which is four spacings of the lower half of the modes. The modes have Bose–Einstein statistics, and the structure is frozen at every temperature. Anharmonicity, the long free paths of sound waves, any electrons' heat and a film's interfaces are left out.", "known_error": "It usually reads low, and it failed its check on films. For about 55 bulk oxide glasses at room temperature, it gave a median 0.8 of the measured value, and 0.65 to 1.1 for eight in ten. About a quarter of those were measured as diffusivities, which we multiplied by our own heat capacities. For 19 oxide and nitride films the median was 0.8 too, but that range was 0.5 to 1.6, and it predicted the changes between one laboratory's films no better than assuming none. In–Zn and In–Ga–Zn oxides read 0.45 to 0.75, and no oxide of Hf or Zr could be checked. Other temperatures are nearly unchecked, and the cold values can be much lower still, as Si₃N₄'s was at 100 K.", "cautions": ["Some of these results are doubtful; see the notes after them."], "at_300_k_w_per_m_k": 0.595, "along_x_y_and_z_at_300_k_w_per_m_k": [0.558, 0.605, 0.622], "by_temperature_w_per_m_k": {"100 K": 0.387, "150 K": 0.483, "200 K": 0.54, "250 K": 0.574, "300 K": 0.595, "400 K": 0.619, "500 K": 0.631, "600 K": 0.638}, "notes_on_the_results": {"cautions": ["In this cell, the Bragg reflections are near or over our limit for a glass, so there may be some crystalline order."]}}, "dielectric_response": {"method": "Perturbation theory in r²SCAN+rVV10 by our DFT code, on a shifted 2×2×2 mesh, with the ions' part from the harmonic modes at Γ. One soft mode can dominate that part in a cell.", "known_error": "These weren't themselves checked against measurements. In 356 oxide cells both constants were a median 2% above those of a method in VASP, whose static constant erred by about 25% against measured oxides. That one was 1.6 to 1.8 times too high for five of nine films with much La or Zr, and only 0.4 to 0.6 of the four highest measured constants, those of Nb₂O₅, SrTa₂O₆, LaLuO₃ and a bismuth borate.", "electronic_dielectric_constant": 3.99, "static_dielectric_constant": 20.8, "mean_born_charges_e": {"Ba": 2.65, "La": 3.9, "O": -2.61}}, "notes_on_the_results": {"remarks": ["1 of the 6 melts showed Bragg peaks at first, and ended amorphous only when cooled again, faster."]}, "run_times": ["r²SCAN+rVV10 relaxation, perturbation theory with a field and Allen–Feldman sums in our DFT code (101 atoms): 1,867 s on 16 vCPUs (AMD EPYC)."]}